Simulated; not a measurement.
{"formula": "Sc2Zr4C3S3", "space_group": "C2/c", "property": "electric field gradients and quadrupole couplings", "method": {"name": "r²SCAN", "program": "dft", "known_error": "In our tests on 74 crystals, 83 quadrupole couplings of various elements lay typically 10% from the measured ones, and within 25% four times in five, though small ones can be far off."}, "notes": ["The gradients are for atoms at rest. Vzz is the tensor's principal value of largest size. A coupling is the size of eQVzz/h, for the isotope's tabulated quadrupole moment Q (Stone, IAEA, INDC(NDS)-0833, 2021). A site's number counts its element's sites in the structure's order."], "caution": "Some of these results are doubtful; see the notes after them.", "structure": {"cell": {"a": 10.288, "b": 5.941, "c": 12.586, "beta": 105.83}, "sites": [["Sc", "8f", 0.0469, 0.0818, 0.897], ["Zr", "8f", 0.1165, 0.4127, 0.1005], ["Zr", "8f", 0.2183, 0.4187, 0.3996], ["C", "4c", 0.25, 0.25, 0], ["C", "8f", 0.0842, 0.2526, 0.5], ["S", "4e", 0, 0.5861, 0.25], ["S", "8f", 0.1653, 0.082, 0.2503]], "relaxed_in": "r²SCAN", "starting_structure": "a calculated one from the Open Quantum Materials Database"}, "values": {"sites": {"Sc": {"Vzz_1e21_V_per_m2": -0.25, "asymmetry": 0.11, "Vzz_axis": "at 81° to its shortest bond (to C)", "isotope": "45Sc", "quadrupole_coupling_size_MHz": 1.33, "highest_NQR_line_MHz": 0.285}, "Zr1": {"Vzz_1e21_V_per_m2": 0.92, "asymmetry": 0.9, "isotope": "91Zr", "quadrupole_coupling_size_MHz": 3.92, "highest_NQR_line_MHz": 1.06}, "Zr2": {"Vzz_1e21_V_per_m2": 0.91, "asymmetry": 0.95, "isotope": "91Zr", "quadrupole_coupling_size_MHz": 3.89, "highest_NQR_line_MHz": 1.04}, "C1": {"Vzz_1e21_V_per_m2": 0.72, "asymmetry": 0.42}, "C2": {"Vzz_1e21_V_per_m2": 0.51, "asymmetry": 0.85}, "S1": {"Vzz_1e21_V_per_m2": 2.29, "asymmetry": 0.54, "isotope": "33S", "quadrupole_coupling_size_MHz": 3.84, "highest_NQR_line_MHz": 2.01}, "S2": {"Vzz_1e21_V_per_m2": 2.35, "asymmetry": 0.51, "isotope": "33S", "quadrupole_coupling_size_MHz": 3.94, "highest_NQR_line_MHz": 2.05}}}, "ground_state": {"method": "r²SCAN", "program": "dft", "energy_above_hull_meV_per_atom": 17, "magnetic_order": "none"}, "notes_on_the_results": {"notes": ["At Sc, a coarser mesh of k-points changes the gradient by 7%.", "Among the atoms of Sc, Vzz lies along 2 different directions.", "At Zr1, Zr2, C1, C2, S1 and S2, a coarser mesh of k-points may change the gradient by up to a quarter, or by 0.04 × 10²¹ V/m² where it is small.", "Where the asymmetry is near 1, Vzz's sign and axis say little."]}, "run_times": {"this_property": ["r²SCAN single point with electric field gradients, 2 runs (24 atoms): 24 s (240 k-points) and 39 s (540 k-points) on 16 vCPUs (Intel Xeon)."]}}